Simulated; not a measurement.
{"formula": "NdCo9Si4", "space_group": "I4/mcm", "property": "plasma frequency and Fermi velocity", "method": {"name": "r²SCAN", "program": "Our DFT code and BoltzTraP2 26.3.1", "known_error": "In our tests on 28 metals, its plasma frequencies missed the measured ones by 13% in the median and were mostly too high, most of all in the magnets Fe and FeSn, at 1.7 and 2.6 times the measured."}, "notes": ["BoltzTraP2 interpolated the bands from 2691 irreducible k-points. The sums over the Fermi surface are at 300 K, without spin–orbit coupling. The plasma frequency is Drude's, unscreened. All electrons are taken to have one mean free path λ, which isn't calculated. Correlations that make electrons heavier are left out.", "These are the figures of the magnetic order that is given, and can change much with that order.", "The remaining notes are on the crystal's structure and ground state.", "Nd is calculated as trivalent, with its 4f electrons held in the core, so their moment and levels are left out. Its PAW file is pslibrary's, regenerated with an added f projector that was set by agreement with VASP.", "r²SCAN can give a metal moments that are too large, or that the real one lacks, and can choose the wrong order."], "structure": {"cell": {"a": 7.693, "c": 11.574}, "sites": [["Nd", "4a", 0, 0, 0.25], ["Co", "4d", 0, 0.5, 0], ["Co", "16k", 0.068, 0.1967, 0], ["Co", "16l", 0.1281, 0.6281, 0.3199], ["Si", "16l", 0.1675, 0.6675, 0.1242]], "relaxed_in": "r²SCAN", "starting_structure": "a calculated one from the Materials Project"}, "values": {"plasma_frequency_eV": 2.29, "rms_fermi_velocity_1e5_m_per_s": 2.66, "resistivity_times_mean_free_path_1e-16_ohm_m2": 29.0, "lowest_plasma_frequency_eV": 2.24, "highest_plasma_frequency_eV": 2.39, "resistivity_times_mean_free_path_along_best_axis_1e-16_ohm_m2": 26.9, "resistivity_times_mean_free_path_along_worst_axis_1e-16_ohm_m2": 30.2, "spin_polarisation_of_current_percent": 96}, "ground_state": {"method": "r²SCAN", "program": "our DFT code", "energy_above_hull_meV_per_atom": 0, "magnetic_order_without_4f_moments": "ferromagnetic"}, "notes_on_the_results": {"notes": ["The plasma frequency is 2.24 eV in the ab plane and 2.39 along c, with a root mean square of 2.29.", "The resistivity times λ is 30.2 × 10⁻¹⁶ Ω m² in the ab plane and 26.9 along c, with a harmonic mean of 29.0.", "The mean plasma frequency is 2.27 eV for the majority spin and 0.31 eV for the minority spin, which add in squares. In these sums the two spins have 0.27 and 0.08 states per eV and atom, with root-mean-square velocities of 3.01 and 0.75 × 10⁵ m/s. With one relaxation time, the current's spin polarisation is 96%, in favour of the majority spin."]}, "run_times": {"this_property": ["Our DFT code, r²SCAN single point with band energies, 34 runs (28 atoms, 400 k-points, spin-polarised): from 47 s (bands at 30 k-points) to 2.5 min (bands at 207 k-points) on 16 vCPUs (AMD EPYC), summing to 68 min.", "BoltzTraP2, band interpolation and Boltzmann transport, 6 runs (28 atoms): from 7 s (26 bands, 30 irreducible k-points) to 73 s (28 bands, 2,691 irreducible k-points) on 4 vCPUs (AMD EPYC), summing to 2.0 min.", "Together these used 18 vCPU-hours."]}}